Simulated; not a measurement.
{"formula": "NdIrP", "space_group": "I4_1md", "property": "orbital make-up of the electronic states", "method": {"name": "r²SCAN, with Löwdin's projections of the states", "program": "our DFT code", "known_error": "In our tests on 61 crystals, our DFT code and VASP agreed within 0.05 eV on a centre and 1 point on a share nine times in ten, but another choice of orbitals often changes a share by 10 to 60% of itself, and typically moves a centre by 0.1 eV, or by 0.3 for an early metal's d and 0.7 for a metal's p."}, "notes": ["Our DFT code projects the states on free atoms' orbitals, made orthogonal by Löwdin's method, and our own script averages over energy, so counts and shares are approximate.", "A shell's centre is the mean energy of the middle 80% of its filled states, over all its element's atoms, and its marks are the means around their 10% and 90% points. Its count includes its share of the bonds, so a formally empty shell has one too.", "Energies are from the Fermi level, and states are counted down to −12 eV, or −17 for Nd 5d and P 3p. A shell may have gaps between its marks, so its centre is a mean and needn't be a level. Weight in a distant band can pull a mark far out, and the centre too.", "Densities of states are of both spins, and are converged to about 5%, except beside narrow peaks and in dips. Those at the Fermi level are averaged over about 0.1 eV, so beside a steep edge they take in its tail.", "The rest of the states lies in shells that aren't named, such as most elements' outer s, or in no orbital, as between the atoms. Most metals' empty p shells aren't projected on, so their neighbours' counts and shares take in part of that weight.", "The d shell of Nd is wide enough to take in part of the neighbours' states, so its weight in the filled states and at the Fermi level can be too high.", "These states are calculated without spin–orbit coupling, which would split Ir 5d.", "The remaining notes are on the crystal's structure and ground state.", "A real form can lie above another if it is made at high pressure or temperature. DFT can also misrank two forms, as r²SCAN puts rutile above anatase, and hcp Co above bcc.", "Nd is calculated as trivalent, with its 4f electrons held in the core, so their moment and levels are left out. Its PAW file is pslibrary's, regenerated with an added f projector that was set by agreement with VASP.", "The ground state's values with spin–orbit coupling are our DFT code's without it, plus the changes that VASP finds in r²SCAN, since our DFT code can't add it with our PAW files that hold 4f electrons in the core."], "caution": "The crystal's structure or ground state is in some doubt; see the notes after the results.", "values": {"filled_shells": {"Nd 5d": {"electrons_per_atom": 2.1, "centre_eV": -2.95, "lower_mark_eV": null, "upper_mark_eV": -0.4}, "Ir 5d": {"electrons_per_atom": 8.1, "centre_eV": -2.87, "lower_mark_eV": -5.4, "upper_mark_eV": -1.0}, "P 3p": {"electrons_per_atom": 3.6, "centre_eV": -4.2, "lower_mark_eV": -6.2, "upper_mark_eV": -0.9}}, "states_at_the_fermi_level_per_eV_per_atom": 0.55, "mean_states_per_eV_per_atom_in_ranges_from_the_fermi_level": {"−1.5 to 0 eV": 0.63, "−0.3 to 0 eV": 0.69, "0 to 0.3 eV": 0.49, "0 to 1.5 eV": 0.52}, "shares_at_the_fermi_level_percent": {"Ir 5d": 35, "Nd 5d": 32, "P 3p": 23, "the rest": 11}, "states_at_the_fermi_level_per_eV_per_atom_of_its_element": {"Nd 5d": 0.53, "Ir 5d": 0.57, "P 3p": 0.37}}, "structure": {"cell": {"a": 4.103, "c": 14.17}, "sites": [["Nd", "4a", 0, 0, 0], ["Ir", "4a", 0, 0, 0.4115], ["P", "4a", 0, 0, 0.5789]], "relaxed_in": "r²SCAN", "starting_structure": "a calculated one from the Materials Project"}, "ground_state": {"method": "r²SCAN", "program": "our DFT code", "energy_above_hull_meV_per_atom": 50, "magnetic_order_without_4f_moments": "none"}, "notes_on_the_results": {"notes": ["Part of Nd 5d lies far down, among the s bands, which pull its lower mark down to −8.0 eV, so that isn't given as a value.", "Within 1.5 eV of the Fermi level the density of states, per eV and atom and averaged over about 0.1 eV, is highest (0.88) at −1.10 eV. Within 1.5 eV of the Fermi level it is lowest (0.35) at −0.75 eV.", "The remaining notes are on the crystal's structure and ground state.", "The crystal lies 50 meV per atom above another structure of this formula, one from Alexandria in space group P2_13."]}, "run_times": {"this_property": ["Our DFT code, r²SCAN single point with density of states (6 atoms, 9×9×9 k-mesh, 17×17×17 k-mesh for the density of states): 25 s on 16 vCPUs (AMD EPYC)."]}}